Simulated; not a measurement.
{"material": "amorphous Sr₀.₉Al₀.₁O₁.₀₅ on InP", "family": "amorphous insulators on silicon, germanium and other cubic channels", "design": {"channel": "InP", "host": "Sr", "guest": "Al", "share": 0.1, "nitrogen": 0}, "what": "one cell of amorphous Sr₀.₉Al₀.₁O₁.₀₅", "formula": "Al6Sr49O58", "method": "Quenched from the melt with the learned potential PET-MAD, which also gave the vibrations, and relaxed with its cell in r²SCAN (our DFT code). The gap with vibrations is from one snapshot, so its difference from the gap at rest is noisy. A gap is at Γ. It passes over one filled level for every 20 anions, and up to as many empty ones that are spread over fewer than ten atoms. Our DFT code is version 0.2.0, and VASP is version 6.6.1, in our patched build r10. PET-MAD gives forces in two ways, as the gradient of its energy and by a quicker direct prediction, which needn't agree with it. This cell was quenched with the gradient, and the glasses in the method's own check against measurements with the direct forces. The optical permittivity is from r²SCAN in VASP.", "check_against_measurements": {"summary": "This method failed its check, against internal photoemission from one group on 12 channels and photoemission from seven groups on silicon. Between channels, a change in the insulator's conduction edge over the channel's valence edge was 0.68 eV off (root mean square), where 0.5 was allowed and predicting no change gives 0.70. A change of insulator was 0.69 eV off for electrons, against 0.64, and 0.87 for holes, against 0.92. Without silica, both were about twice as far off as predicting no change. Against internal photoemission, the conduction edges of insulators other than silica lay 0.5 eV too low on silicon, on average, and 0.5 eV too high on germanium. Barriers for holes were 0.7 eV too high on average, and Al₂O₃'s and HfO₂'s on silicon 0.9 to 2.3 eV too high. Nine of the alloy channels weren't compared, SiGe among them. The channel's gap, which the barrier for electrons subtracts, is unchecked, as are the density, the permittivity and the bonds.", "properties": {}}, "caveats": ["By our own rule, a cell is partly crystallised if its cations' strongest Bragg peak is over half a perfect crystal's. Glassy ones have 0.15 to 0.4 of it, and some lie between.", "The hybrid's gaps of these glasses can miss those of real films by about 2 eV either way. Silica's is 9.9 eV against a measured 8.9 (Afanas'ev and Stesmans, 2000)."], "quench_ps": 13.8, "partly_crystallised": false, "density_g_cm3": 4.331, "optical_permittivity_zz": 3.285, "gap_ev": {"r2scan": 2.847, "hse06": 3.758, "dielectric_dependent_pbe0": 4.933, "dielectric_dependent_pbe0_with_vibrations": 4.823}, "cations": {"Al": {"anions_around": 4.0, "median_bond_angstrom": 1.777}, "Sr": {"anions_around": 5.367, "median_bond_angstrom": 2.521}}, "largest_force_left_ev_angstrom": 0.036, "structure_from_learned_potential": {"lattice_angstrom": [[12.725, 0.0, 0.0], [0.0, 12.725, 0.0], [0.0, 0.0, 12.725]], "sites_fractional": [["Sr", 0.3744, 0.8654, 0.5252], ["Al", 0.4979, 0.9479, 0.3334], ["Sr", 0.5464, 0.2131, 0.4657], ["O", 0.8147, 0.6654, 0.4835], ["O", 0.4683, 0.0794, 0.3641], ["O", 0.8193, 0.917, 0.9846], ["Sr", 0.1322, 0.4026, 0.0327], ["Sr", 0.884, 0.6846, 0.3042], ["O", 0.8923, 0.2629, 0.3449], ["Sr", 0.6917, 0.8763, 0.8427], ["O", 0.5428, 0.6246, 0.3246], ["Sr", 0.9948, 0.9357, 0.1304], ["Sr", 0.0127, 0.6205, 0.5314], ["Sr", 0.6035, 0.3884, 0.6915], ["Sr", 0.6289, 0.0134, 0.6276], ["O", 0.1949, 0.2749, 0.3822], ["O", 0.0443, 0.2779, 0.1446], ["O", 0.5843, 0.5847, 0.0537], ["O", 0.5418, 0.2661, 0.8617], ["Sr", 0.4956, 0.4858, 0.462], ["O", 0.7721, 0.416, 0.789], ["O", 0.3382, 0.211, 0.1782], ["Sr", 0.6149, 0.4691, 0.226], ["O", 0.7887, 0.371, 0.0718], ["Sr", 0.9658, 0.4025, 0.7033], ["O", 0.2693, 0.5038, 0.1221], ["O", 0.4397, 0.689, 0.5583], ["O", 0.7194, 0.1932, 0.196], ["Sr", 0.2826, 0.1007, 0.3407], ["Sr", 0.6154, 0.7142, 0.4935], ["O", 0.6071, 0.0498, 0.819], ["O", 0.5761, 0.3269, 0.0911], ["Sr", 0.7983, 0.2797, 0.5146], ["Sr", 0.4619, 0.9217, 0.0306], ["Sr", 0.044, 0.3892, 0.4367], ["O", 0.1287, 0.4691, 0.6024], ["O", 0.7712, 0.5062, 0.3332], ["Sr", 0.9653, 0.049, 0.5836], ["Sr", 0.9446, 0.9505, 0.851], ["Sr", 0.8473, 0.8081, 0.6163], ["Al", 0.8069, 0.1632, 0.2991], ["Al", 0.7001, 0.2681, 0.0844], ["Sr", 0.3846, 0.6134, 0.0202], ["O", 0.4518, 0.3386, 0.5899], ["O", 0.0752, 0.4736, 0.8592], ["Sr", 0.8799, 0.732, 0.0314], ["Sr", 0.2677, 0.6122, 0.5783], ["Al", 0.7837, 0.5287, 0.47], ["O", 0.876, 0.0579, 0.235], ["Sr", 0.6386, 0.4235, 0.937], ["Sr", 0.9044, 0.4194, 0.2194], ["Sr", 0.8974, 0.4547, 0.9378], ["O", 0.5205, 0.1032, 0.0231], ["O", 0.019, 0.5448, 0.3422], ["O", 0.3689, 0.8882, 0.3383], ["Sr", 0.0907, 0.6551, 0.8223], ["Sr", 0.4714, 0.6985, 0.747], ["O", 0.1967, 0.7621, 0.5031], ["Sr", 0.1142, 0.6085, 0.1967], ["Sr", 0.4362, 0.1891, 0.718], ["O", 0.0514, 0.0575, 0.9725], ["Sr", 0.408, 0.2704, 0.0101], ["O", 0.7196, 0.1815, 0.9749], ["O", 0.1445, 0.0203, 0.2237], ["O", 0.9433, 0.663, 0.7032], ["O", 0.8871, 0.4578, 0.5317], ["O", 0.9445, 0.2741, 0.8786], ["Sr", 0.2497, 0.8665, 0.1804], ["O", 0.1286, 0.0527, 0.466], ["Sr", 0.0517, 0.1632, 0.3074], ["O", 0.4191, 0.0277, 0.6204], ["Sr", 0.1995, 0.1304, 0.076], ["Sr", 0.7207, 0.0004, 0.1135], ["O", 0.7524, 0.6644, 0.9126], ["Sr", 0.2701, 0.346, 0.5366], ["Sr", 0.9225, 0.1871, 0.0378], ["O", 0.572, 0.5658, 0.8307], ["O", 0.2913, 0.6185, 0.789], ["Sr", 0.7946, 0.2003, 0.7764], ["O", 0.9289, 0.2275, 0.6333], ["Sr", 0.3662, 0.6782, 0.3293], ["Al", 0.6172, 0.6516, 0.9355], ["O", 0.0421, 0.8023, 0.9369], ["Sr", 0.5195, 0.1739, 0.2115], ["O", 0.066, 0.7861, 0.2256], ["Sr", 0.0928, 0.881, 0.3974], ["O", 0.3909, 0.7452, 0.1423], ["O", 0.0944, 0.0126, 0.7364], ["O", 0.5599, 0.9406, 0.2076], ["O", 0.5445, 0.7707, 0.9274], ["Sr", 0.3141, 0.3792, 0.2697], ["O", 0.2469, 0.2387, 0.693], ["O", 0.5802, 0.8915, 0.4324], ["Sr", 0.1018, 0.1912, 0.8208], ["O", 0.8193, 0.9791, 0.7058], ["O", 0.6704, 0.5065, 0.5502], ["O", 0.2384, 0.2852, 0.9327], ["O", 0.6545, 0.212, 0.6289], ["Sr", 0.2386, 0.4225, 0.7856], ["O", 0.9669, 0.5577, 0.0919], ["O", 0.5091, 0.3452, 0.3326], ["Al", 0.595, 0.1456, 0.916], ["O", 0.3136, 0.5103, 0.4179], ["O", 0.7803, 0.8071, 0.204], ["Sr", 0.758, 0.6003, 0.7255], ["O", 0.2867, 0.9628, 0.024], ["Sr", 0.2275, 0.0673, 0.6188], ["O", 0.7342, 0.1212, 0.4087], ["Sr", 0.768, 0.9323, 0.3606], ["O", 0.6613, 0.7761, 0.6772], ["Sr", 0.592, 0.7417, 0.1854], ["Sr", 0.1774, 0.9212, 0.8885], ["O", 0.9169, 0.8892, 0.4645]]}, "structure_after_r2scan": {"lattice_angstrom": [[12.792, 0.021, 0.055], [0.021, 12.491, -0.124], [0.055, -0.124, 12.919]], "sites_fractional": [["Sr", 0.367, 0.8623, 0.5226], ["Al", 0.4972, 0.9485, 0.3368], ["Sr", 0.5496, 0.2128, 0.4652], ["O", 0.8129, 0.6705, 0.4814], ["O", 0.4633, 0.0818, 0.3677], ["O", 0.8285, 0.9237, 0.9873], ["Sr", 0.1318, 0.4032, 0.0336], ["Sr", 0.8785, 0.6779, 0.3019], ["O", 0.8909, 0.2641, 0.3419], ["Sr", 0.6965, 0.8836, 0.8451], ["O", 0.5406, 0.6238, 0.3263], ["Sr", 0.0, 0.9321, 0.1287], ["Sr", 0.0115, 0.6254, 0.5316], ["Sr", 0.6052, 0.3911, 0.6918], ["Sr", 0.6138, 0.9986, 0.6287], ["O", 0.1912, 0.2785, 0.3773], ["O", 0.0404, 0.2726, 0.1376], ["O", 0.5851, 0.5921, 0.0485], ["O", 0.5363, 0.2711, 0.8628], ["Sr", 0.4948, 0.4861, 0.4655], ["O", 0.7751, 0.4224, 0.7899], ["O", 0.3413, 0.2082, 0.1797], ["Sr", 0.6173, 0.4664, 0.2302], ["O", 0.7862, 0.3753, 0.0719], ["Sr", 0.9649, 0.3982, 0.6993], ["O", 0.2699, 0.5023, 0.125], ["O", 0.4386, 0.6891, 0.5604], ["O", 0.7256, 0.1903, 0.1852], ["Sr", 0.2808, 0.1026, 0.34], ["Sr", 0.613, 0.7155, 0.4945], ["O", 0.6069, 0.0546, 0.814], ["O", 0.5756, 0.3292, 0.0927], ["Sr", 0.7958, 0.2785, 0.5112], ["Sr", 0.4628, 0.9234, 0.0357], ["Sr", 0.0392, 0.3896, 0.4364], ["O", 0.1261, 0.4703, 0.6007], ["O", 0.7719, 0.5042, 0.3363], ["Sr", 0.9759, 0.0482, 0.5903], ["Sr", 0.9529, 0.9429, 0.8517], ["Sr", 0.8432, 0.8153, 0.6149], ["Al", 0.8056, 0.1648, 0.2927], ["Al", 0.6991, 0.2695, 0.0803], ["Sr", 0.3869, 0.6106, 0.0227], ["O", 0.4496, 0.3423, 0.5923], ["O", 0.0758, 0.467, 0.858], ["Sr", 0.8781, 0.7291, 0.0295], ["Sr", 0.2663, 0.6114, 0.5799], ["Al", 0.7832, 0.5306, 0.4714], ["O", 0.8773, 0.0537, 0.2374], ["Sr", 0.6396, 0.4257, 0.9369], ["Sr", 0.9035, 0.4145, 0.2156], ["Sr", 0.8994, 0.4409, 0.9364], ["O", 0.5225, 0.1047, 0.0209], ["O", 0.0169, 0.5456, 0.3411], ["O", 0.3712, 0.8834, 0.3393], ["Sr", 0.0891, 0.652, 0.8179], ["Sr", 0.4688, 0.7043, 0.7474], ["O", 0.1938, 0.7615, 0.5026], ["Sr", 0.1114, 0.6066, 0.1964], ["Sr", 0.4403, 0.1911, 0.7176], ["O", 0.0587, 0.0526, 0.9732], ["Sr", 0.4092, 0.2717, 0.0148], ["O", 0.7173, 0.1899, 0.9657], ["O", 0.1452, 0.0203, 0.2243], ["O", 0.9416, 0.6739, 0.7014], ["O", 0.8857, 0.461, 0.5333], ["O", 0.9417, 0.2603, 0.8738], ["Sr", 0.2528, 0.8653, 0.1831], ["O", 0.137, 0.0529, 0.469], ["Sr", 0.0484, 0.1616, 0.3056], ["O", 0.4182, 0.0177, 0.6293], ["Sr", 0.1992, 0.1313, 0.0794], ["Sr", 0.7249, 0.9893, 0.1214], ["O", 0.7482, 0.6818, 0.9068], ["Sr", 0.2669, 0.3437, 0.5353], ["Sr", 0.9175, 0.1752, 0.0319], ["O", 0.5733, 0.5702, 0.8284], ["O", 0.2887, 0.6219, 0.7853], ["Sr", 0.7916, 0.1854, 0.7689], ["O", 0.9253, 0.2267, 0.6245], ["Sr", 0.3638, 0.6735, 0.3281], ["Al", 0.6151, 0.66, 0.9322], ["O", 0.0459, 0.7957, 0.941], ["Sr", 0.523, 0.172, 0.2137], ["O", 0.0711, 0.7865, 0.2268], ["Sr", 0.0919, 0.8813, 0.397], ["O", 0.3943, 0.7425, 0.1445], ["O", 0.1031, 0.0077, 0.7411], ["O", 0.5581, 0.9431, 0.2116], ["O", 0.5414, 0.7796, 0.9234], ["Sr", 0.3162, 0.3795, 0.2718], ["O", 0.2475, 0.2395, 0.6943], ["O", 0.5816, 0.895, 0.4331], ["Sr", 0.1073, 0.1882, 0.8293], ["O", 0.829, 0.9842, 0.7154], ["O", 0.6699, 0.509, 0.5505], ["O", 0.2406, 0.2845, 0.936], ["O", 0.6519, 0.2113, 0.6267], ["Sr", 0.2419, 0.4203, 0.7865], ["O", 0.9655, 0.5546, 0.0925], ["O", 0.5107, 0.3444, 0.3337], ["Al", 0.5935, 0.1493, 0.9138], ["O", 0.315, 0.5081, 0.4219], ["O", 0.7789, 0.806, 0.2011], ["Sr", 0.7592, 0.6042, 0.7266], ["O", 0.2871, 0.9597, 0.0281], ["Sr", 0.2317, 0.0641, 0.6231], ["O", 0.7244, 0.1276, 0.3953], ["Sr", 0.7692, 0.9352, 0.364], ["O", 0.6572, 0.7936, 0.6734], ["Sr", 0.5886, 0.7406, 0.1889], ["Sr", 0.1829, 0.9152, 0.8923], ["O", 0.9177, 0.8993, 0.4683]]}, "run_times": ["r²SCAN and HSE06 on the channel's crystal in our DFT code (8 atoms): 28 s on 16 vCPUs (AMD EPYC).", "melt and quench of the insulator on the channel with PET-MAD, 10 runs (231 atoms): 539 to 2,672 s each on 16 vCPUs (AMD EPYC, Intel Xeon).", "r²SCAN relaxation of the stack in our DFT code, 10 runs (231 atoms): 239 to 479 s each on 16 vCPUs (AMD EPYC, Intel Xeon).", "melt, quench and vibrations of the glass with PET-MAD, on its energy's gradient, 6 runs (113 atoms): 4,187 to 4,256 s each on 4 vCPUs (AMD EPYC).", "r²SCAN relaxation of the glass in our DFT code, 6 runs (113 atoms): 149 to 2,155 s each on 16 vCPUs (AMD EPYC, Intel Xeon).", "levels of the glass in our DFT code, once with HSE06 and twice with dielectric-dependent PBE0, 6 runs (113 atoms): 319 to 690 s each on 16 vCPUs (AMD EPYC, Intel Xeon)."]}